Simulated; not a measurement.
{"formula": "PrCu3Mn4O12", "space_group": "Im-3", "property": "magnetic ordering temperature, exchange couplings and magnons", "method": {"name": "r²SCAN linear response, with a classical Monte Carlo", "program": "Our DFT code and UppASD 6.0.2"}, "notes": ["The spins are turned slightly, with all the electrons free to relax, and the energy is mapped on E = −Σ J e·e over pairs of unit vectors, so a positive J favours parallel spins.", "The response leaves out the U with which the crystal was relaxed.", "The Curie–Weiss temperature is much rougher than an ordering temperature, and can have the wrong sign where couplings compete.", "A coupling's neighbours are the number of such pairs that an atom of its first site has, on average.", "The remaining notes are on the crystal's structure and ground state.", "Pr is calculated as trivalent, with its 4f electrons held in the core, so their moment and levels are left out. Its PAW file is pslibrary's, regenerated with an added f projector that was set by agreement with VASP.", "r²SCAN+U can choose the wrong magnetic order, or give one to a crystal that really has none."], "caution": "Some of these results are doubtful; see the notes after them.", "structure": {"cell": {"a": 7.309}, "sites": [["Pr", "2a", 0, 0, 0], ["Cu", "6b", 0, 0.5, 0.5], ["Mn", "8c", 0.25, 0.25, 0.25], ["O", "24g", 0, 0.1812, 0.301]], "relaxed_in": "r²SCAN+U (U = 3 eV on Cu and 1.7 eV on Mn)", "starting_structure": "a calculated one from the Materials Project"}, "values": {"curie_temperature_without_4f_moments_K": 299, "mean_field_temperature_without_4f_moments_K": 340, "curie_weiss_temperature_without_4f_moments_K": 340, "model_keeps_the_order": true, "magnon_bandwidth_meV": 87, "spin_wave_stiffness_meV_Å2": 333, "exchange_stiffness_pJ_per_m": 6.8, "mean_spins_with_what_they_induce_μB": {"Mn": 2.5}, "chief_couplings": [{"pair": "Mn–Mn", "distance_Å": 3.65, "neighbours": 6, "J_meV": 3.7}, {"pair": "Mn–Mn", "distance_Å": 5.17, "neighbours": 6, "J_meV": 4.41}, {"pair": "Mn–Mn", "distance_Å": 5.17, "neighbours": 6, "J_meV": 3.31}, {"pair": "Mn–Mn", "distance_Å": 6.33, "neighbours": 6, "J_meV": 1.4}, {"pair": "Mn–Mn", "distance_Å": 6.33, "neighbours": 2, "J_meV": -0.12}, {"pair": "Mn–Mn", "distance_Å": 7.31, "neighbours": 6, "J_meV": 2.64}, {"pair": "Mn–Mn", "distance_Å": 8.17, "neighbours": 12, "J_meV": -0.34}, {"pair": "Mn–Mn", "distance_Å": 8.17, "neighbours": 12, "J_meV": -0.16}]}, "ground_state": {"method": "r²SCAN+U", "program": "our DFT code", "energy_above_hull_meV_per_atom": 0, "magnetic_order_without_4f_moments": "ferrimagnetic"}, "notes_on_the_results": {"notes": ["An oxide or a halide without a gap is often a false metal, whose couplings can be far from the real crystal's.", "In this calculation it is a metal. The moment on Cu (0.59 μB) counts as induced, and not as a spin. Induced moments are by Hirshfeld's partitioning. The 4f spins of Pr are left out, since those electrons are held in the core. So these results are for the other spins alone. In the real crystal the 4f spins couple to those, which can change the order, its temperature and its magnons, most where the other spins' own couplings are weak.", "All of one atom's couplings add up to: Mn +87.8 meV. The model fades them out between 12 and 24 Å, and each sum is of the faded ones, though the chief couplings are given whole.", "In the model this order is stable against every small turn, so no spiral, canting or other order lies lower.", "The magnons are from linear spin-wave theory without anisotropy. The higher magnons would be broadened by the electrons' spin flips.", "The response is on a k-mesh of 512 points, with a smearing of 0.1 eV.", "A metal's distant couplings converge slowly. In our test on 142 metals of up to 16 atoms, by the force theorem, a k-mesh 1.5 times as fine, with the couplings faded out by 36 Å, changed the mean-field temperature by a median 1%. It changed those stiffnesses and magnon speeds that we would give as values by a median 3%, and one in ten by over 14%, and it reversed the order's stability against small turns in 9 of the metals.", "The remaining notes are on the crystal's structure and ground state.", "The crystal comes out as a metal with its U, which suits insulators: a U favours moments, and an order of charges or orbitals that would open a gap can be missed."]}, "run_times": {"this_property": ["Our DFT code, r²SCAN single point (20 atoms, 5×5×5 k-mesh, spin-polarised, light settings): 26 s on 4 vCPUs (AMD EPYC).", "Our DFT code, r²SCAN single point with exchange couplings (20 atoms, 8×8×8 k-mesh, spin-polarised): 16 min on 8 vCPUs (Intel Xeon).", "UppASD, classical Heisenberg Monte Carlo temperature scan with the model's ground state and spin waves (4 spins and 2,424 couplings per cell, supercells of some thousands of spins): 6.0 min on 2 vCPUs (Intel Xeon).", "Together these used 2.3 vCPU-hours."]}}